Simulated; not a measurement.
{"title": "Next cycle's ligand exchange, on α-cristobalite SiO₂(101) with 4.9 single silanols per nm²: first GaMe₃ binds at O–H and loses Me as CH₄; then H₂O replaces the grafted group's Me with OH, releasing CH₄ (twice); and in this step SiCl₄ binds at the grafted group's O–H and loses Cl as HCl", "sort": "next cycle's ligand exchange", "process": "Steps of this sort occur in a precursor's half-cycle of atomic layer deposition. These molecules and this surface are one of many combinations that were calculated for comparison, and need not be a working process.", "equation": "Ga–O–H* + SiCl₄ → Ga–O–SiCl₃* + HCl", "notation": "A star marks what is bound to the surface. The atoms before a grafted atom count the surface's hydrogens that its ligands have taken, and it may be bonded to more. Me is methyl.", "surface": "α-cristobalite SiO₂(101) with 4.9 single silanols per nm², carrying the product of O–H* + GaMe₃ → O–GaMe₂* + CH₄, and then of O–GaMe₂* + H₂O → O–GaMe(OH)* + CH₄, and then of O–GaMe(OH)* + H₂O → O–Ga(OH)₂* + CH₄. Its Ga atom is bonded to one O and one OH of the face's own", "molecules": ["GaMe₃, trimethylgallium (TMGa)", "H₂O, water", "SiCl₄, silicon tetrachloride", "HCl, hydrogen chloride"], "series": [{"series": "on α-cristobalite SiO₂(101) with 4.9 single silanols per nm²: first GaMe₃ binds at O–H and loses Me as CH₄; then H₂O replaces the grafted group's Me with OH, releasing CH₄ (twice); and in this step MCl₄ binds at the grafted group's O–H and loses Cl as HCl", "what_changes": "the central atom M", "here": "Si"}, {"series": "on α-cristobalite SiO₂(101) with 4.9 single silanols per nm², at a grafted M–OH: SiCl₄ binds at O–H and loses Cl as HCl", "what_changes": "the hydroxide or amide that is grafted beneath", "here": "Ga(OH)₂"}], "method": {"slab": "The slab was cut from the bulk crystal, with two sheets of tetrahedra. Its lowest layers are held at the bulk's places, and their cut bonds are capped with H. Its top was annealed with the learned potential PET-MAD-S 1.6, and r²SCAN+rVV10 then chose among several forms. The cell has r²SCAN+rVV10's own lattice constants. For this record DFT relaxed all but the 40 held atoms of the slab's 116 (GaSi₃₂H₁₇O₆₆), in a periodic cell of 12.86 by 12.86 Å at 99° (1.63 nm²) that is 25 Å high. Any DFT that went into making the slab beforehand, as for its lattice constants, was done in our DFT code, another plane-wave PAW code.", "dft": "Plane-wave PAW DFT in VASP 6.6.1, with a cutoff of 500 eV, the Γ point alone, Gaussian smearing of 0.01 eV and a dipole correction. Each gas is one molecule in a box, at the same cutoff. The PAW datasets are VASP's Cl_h, Ga_d, H_GW, O_GW_new and Si, whose projectors are applied in real space on slabs. Structures were converged on r²SCAN+rVV10's own forces, to 0.03 eV/Å unless a doubt says otherwise, by our optimiser, in which a learned potential only chooses the next point. Each energy is then a single point from a fresh start, with its total moment held at a whole number. Where a closed shell on a slab had orbitals that polarise easily, or a narrow gap, a start with opposed moments was tried too, and a triplet if that won, if the gap was narrow or, in r²SCAN+rVV10, if one atom had filled and empty levels close together. A molecule with a small gap was tried at other total moments. Other methods began from r²SCAN+rVV10's moments, and on a slab kept an open shell's total. The lowest state is given, and that search can miss a lower one. The values in HSE06-D3(BJ), rev-vdW-DF2 and RPBE are such single points on r²SCAN+rVV10's structures, and not those methods' own minima or saddles. RPBE has no dispersion term, so can put a state that dispersion binds, as it does a large adsorbed molecule, far too high. Short launches in RPBE start each run, seed its spins, and print the charges of r²SCAN+rVV10's orbitals, which they then hold still. Their energies and forces, of which VASP can warn, aren't used.", "search": "Paths were searched with the potential PET-MAD (PET-MAD-S 1.6, learned from r²SCAN without spin), with D3(BJ) added. From 10 choices of reacting atoms it relaxed 224 poses with the bonds half made, tried to climb from 33 of them to saddles, and drove the bonds from 52 other starts, and found 2 paths, repeats included. The choices were of these sorts: at an OH bonded to one Ga, with that group's own hydrogen; at an OH bonded to one Ga, whose proton is passed on by an OH bonded to one Ga and one Si; at an OH bonded to one Ga, whose proton is passed on by an OH bonded to one Si; at an OH bonded to one Ga, whose proton is passed on by an OH bonded to one Ga. A second learned potential made 175 further searches for saddles and relaxed 200 poses of the adsorbed gas. 3 of the lowest paths were then tried in DFT. The record gives one that runs downhill from the gas if there is one, and otherwise the lowest, preferring those without side reactions. Each saddle has a negative curvature in DFT, and was followed down on both sides. A lower path, or another reaction altogether, may exist. Any barrier between the gas and the path's start wasn't searched for in DFT.", "zero_point_terms": "They are harmonic, from the vibrations of 8 atoms at and around the reacting bonds, with all the others held. Each is for r²SCAN+rVV10's own states, and needn't suit a method whose value is between others. DFT's are from central differences of 0.03 Å, which soften the turning of an X–H, so that a free H₂'s or HF's reads up to about 200i cm⁻¹. "}, "known_errors": ["This sort of step missed our check against measurements. Against 4 measured apparent activation energies, of silanes with silica's OH and of water with Al–CH₃, with zero-point terms added, r²SCAN+rVV10 was off by 0.27 eV on average (31% of their mean size), and too low in 2. On the same structures the error was 0.26 eV (30%) in HSE06-D3(BJ), 0.28 eV (33%) in rev-vdW-DF2, 0.48 eV (56%) in RPBE. Of 5 differences over 0.3 eV between those cases, r²SCAN+rVV10 had the right sign in 3, and was off by 0.45 eV (55%) on average. One reference was measured in supercritical CO₂, and one is our slope through two measured rates. No barrier of a metal precursor, or on a nitride, was checked. As a rough test of energies, one molecule's ligand exchanges in r²SCAN+rVV10 released this share of a whole cycle's measured heat, which includes the film's condensation: 72% for Al₂O₃. These checks, and any counts of repeated searches, are from calculations in our DFT code, another code. On our DFT code's structures for 81 cases, VASP's barriers and energies differed from that code's by a mean 0.016 eV in r²SCAN+rVV10 (1.4% of their mean size), by 0.009 eV or less in HSE06-D3(BJ) and RPBE (under 1%), and by 0.031 eV in rev-vdW-DF2 (3%). In the 38 quickest of 64 cases that were repeated whole, r²SCAN+rVV10's values differed by a median 0.013 eV (1%). But three of those searches ended with another path or site, and had values up to fourfold, or 1.5 eV, apart.", "In 97 random steps of this kind, searched with one potential, a second search with twice the tries found a path more than 0.1 eV lower, or one with no barrier, in 16, where barriers averaged 0.9 eV. Three slower ones hadn't ended, and neither search can find a mechanism that wasn't among its routes.", "In our DFT code, a finer k-mesh moved barriers and reaction energies by under 0.01 eV on average (under 1%), and by 0.17 eV at most.", "Energies are electronic ones, extrapolated to no smearing, with no zero-point, thermal or entropy terms and no spin–orbit coupling. They hold for this slab and coverage, and the slab's size wasn't varied for this case."], "doubts": ["Some of these results are doubtful; see the notes after them."], "reacting_bonds": {"site_and_mechanism": "at an OH bonded to one Ga, with that group's own hydrogen", "bonds_to_form": ["H116–Cl118", "Si117–O114"], "bonds_to_break": ["O114–H116", "Si117–Cl118"]}, "outcome": "One saddle was found on the path.", "values": [{"quantity": "barrier, for a part of the step", "definition": "The energy of the saddle less that of the adsorbed complex. The path itself starts 0.15 eV above the latter, and no barrier between those two was calculated.", "eV": {"r²SCAN+rVV10": 0.42, "HSE06-D3(BJ)": 0.48, "rev-vdW-DF2": 0.42, "RPBE": 0.35}, "agreement": "The slab's 3 methods with dispersion span 0.06 eV, or 14% of r²SCAN+rVV10's value.", "zero_point_term_to_add_eV": {"r²SCAN+rVV10": 0.03}}, {"quantity": "saddle's energy from the gas, for a part of the step", "definition": "The energy of the saddle less that of the reactants apart. It's negative where the saddle lies below the gas's level.", "eV": {"r²SCAN+rVV10": -0.08, "HSE06-D3(BJ)": -0.1, "rev-vdW-DF2": -0.04, "RPBE": 0.58}, "agreement": "The slab's 3 methods with dispersion agree on the sign, and span 0.06 eV. RPBE, without dispersion, has the opposite sign to r²SCAN+rVV10.", "zero_point_term_to_add_eV": {"r²SCAN+rVV10": 0.04}}, {"quantity": "reverse barrier, for a part of the step", "definition": "The energy of the saddle less that of the path's end.", "eV": {"r²SCAN+rVV10": 0.92, "HSE06-D3(BJ)": 0.91, "rev-vdW-DF2": 0.85, "RPBE": 0.82}, "agreement": "The slab's 3 methods with dispersion span 0.07 eV, or 8% of r²SCAN+rVV10's value.", "zero_point_term_to_add_eV": {"r²SCAN+rVV10": 0.08}}, {"quantity": "largest rise", "definition": "Each method's own largest rise from one state to a later one, between the reactants and the products, among the states that it calculated. In r²SCAN+rVV10 it's from the adsorbed complex to the saddle.", "eV": {"r²SCAN+rVV10": 0.42, "HSE06-D3(BJ)": 0.48, "rev-vdW-DF2": 0.42, "RPBE": 0.58}, "agreement": "The slab's 3 methods with dispersion span 0.06 eV, or 14% of r²SCAN+rVV10's value.", "zero_point_term_to_add_eV": {"r²SCAN+rVV10": 0.03}}, {"quantity": "adsorption energy", "definition": "The energy of the adsorbed complex less that of the reactants apart. It's negative where the gas binds, before it reacts. Only places near the reacting sites were searched.", "eV": {"r²SCAN+rVV10": -0.5, "HSE06-D3(BJ)": -0.58, "rev-vdW-DF2": -0.46, "RPBE": 0.23}, "agreement": "The slab's 3 methods with dispersion agree on the sign, and span 0.12 eV, or 24% of r²SCAN+rVV10's value. RPBE, without dispersion, has the opposite sign to r²SCAN+rVV10.", "zero_point_term_to_add_eV": {"r²SCAN+rVV10": 0.01}}, {"quantity": "reaction energy", "definition": "The energy of the products apart less that of the reactants apart. It's negative where the step releases energy. The surface after was relaxed from this path's end, and may not be in its lowest form.", "eV": {"r²SCAN+rVV10": -0.6, "HSE06-D3(BJ)": -0.62, "rev-vdW-DF2": -0.52, "RPBE": -0.27}, "agreement": "The slab's 3 methods with dispersion agree on the sign, and span 0.10 eV, or 17% of r²SCAN+rVV10's value. RPBE, without dispersion, has the same sign as r²SCAN+rVV10.", "zero_point_term_to_add_eV": {"r²SCAN+rVV10": -0.1}}, {"quantity": "reaction energy to the lowest product found", "definition": "The same equation's energy, to the lowest product of a separate search over sites and conformers, which a learned potential proposed and DFT relaxed. No path to that product was calculated. This case's series take this value. Its route or site, before it relaxed: at an OH bonded to one Ga, with that group's own hydrogen. In it O114 is bonded to Si117 and Ga110; Si117 is bonded to O114, Cl121, Cl120 and Cl118. It's the lower of the two in r²SCAN+rVV10, but in RPBE the product of the plain reaction energy lies lower.", "eV": {"r²SCAN+rVV10": -0.68, "HSE06-D3(BJ)": -0.75, "rev-vdW-DF2": -0.61, "RPBE": -0.21}, "agreement": "The slab's 3 methods with dispersion agree on the sign, and span 0.14 eV, or 21% of r²SCAN+rVV10's value. RPBE, without dispersion, has the same sign as r²SCAN+rVV10."}, {"quantity": "reaction energy before anything leaves", "definition": "The energy of the path's end less that of the reactants apart.", "eV": {"r²SCAN+rVV10": -1.0, "HSE06-D3(BJ)": -1.01, "rev-vdW-DF2": -0.89, "RPBE": -0.24}, "agreement": "The slab's 3 methods with dispersion agree on the sign, and span 0.12 eV, or 12% of r²SCAN+rVV10's value. RPBE, without dispersion, has the same sign as r²SCAN+rVV10.", "zero_point_term_to_add_eV": {"r²SCAN+rVV10": -0.04}}, {"quantity": "desorption energy of what leaves", "definition": "The energy of the products apart less that of the path's end. It includes the surface's relaxation afterwards, and no barrier to it was searched for.", "eV": {"r²SCAN+rVV10": 0.4, "HSE06-D3(BJ)": 0.39, "rev-vdW-DF2": 0.37, "RPBE": -0.03}, "agreement": "The slab's 3 methods with dispersion agree on the sign, and span 0.03 eV, or 8% of r²SCAN+rVV10's value.", "zero_point_term_to_add_eV": {"r²SCAN+rVV10": -0.06}}], "notes": ["Where two minima follow each other on the path, the saddle between them wasn't located. They can differ in conformation or in bonding.", "No rate is given, since the barrier or the vibrations that were calculated don't support one.", "HSE06-D3(BJ)'s exact exchange is on VASP's coarser grid (PRECFOCK = Fast). "], "states": {"about": "All of these are r²SCAN+rVV10's, unless a key names another method. An atom's number is its place in the cell, and a bonded neighbour is any atom within about 1.3 times the sum of the covalent radii, which at a saddle can be a mere contact. Energies count from the surface before the step, with any arriving gas far away. An imaginary wavenumber is from DFT's curvature along a direction that the optimiser's model gave, so its size is roughly a lower limit. Stiff vibrations are the harmonic ones above 1300 cm⁻¹, of the atoms around the reacting bonds alone. A slab's gap and edges are those of the whole thin slab at its k-points, surface states and underside included, so they aren't the material's own. Where a molecule has no bound empty level, its LUMO is a state of its box. The dipole is the whole cell's, and is positive where its positive end is on top. Bader's charges are from VASP's smooth valence density, in basins that critic2 found, and in tests lay up to 0.23 e from those of our DFT code (about 6% of Si's, and 10% of H's). ", "in_order": [{"state": "the surface before the step", "is": "a minimum", "lengths_Å": {"O114–H116": 0.96}, "stiff_vibrations_per_cm": [3814], "bonded_neighbours_Å": {"O114": "H116 0.96, Ga110 1.82", "H116": "O114 0.96"}, "bader_charges_e": {"O114": -1.29, "H116": 0.65}, "gap_eV": {"r²SCAN+rVV10": 6.06, "HSE06-D3(BJ)": 7.14}, "band_edges_from_the_vacuum_eV": {"r²SCAN+rVV10": {"highest_filled": -7.76, "lowest_empty": -1.7}, "HSE06-D3(BJ)": {"highest_filled": -8.66, "lowest_empty": -1.53}}, "dipole_e_Å": 0.15}, {"state": "the arriving gas", "is": "a molecule of SiCl₄", "lengths_Å": {"Si117–Cl118": 2.02}, "bonded_neighbours_Å": {"Si117": "Cl119 2.02, Cl121 2.02, Cl120 2.02, Cl118 2.02", "Cl118": "Si117 2.02"}, "bader_charges_e": {"Si117": 2.91, "Cl118": -0.73}, "homo_lumo_gap_eV": {"r²SCAN+rVV10": 7.12, "HSE06-D3(BJ)": 7.92}}, {"state": "the adsorbed complex", "is": "a minimum off the path, the lowest that was found with the gas whole, which may lie at another site", "energy_eV": -0.5, "lengths_Å": {"Si117–Cl118": 2.02, "Cl120–O99": 3.21, "Cl121–Si73": 3.78}, "stiff_vibrations_per_cm": [3811], "bonded_neighbours_Å": {"Si73": "O68 1.61, O71 1.62, O97 1.63, O49 1.63", "O99": "H101 0.97, Si75 1.62", "Si117": "Cl120 2.02, Cl118 2.02, Cl121 2.02, Cl119 2.03", "Cl118": "Si117 2.02", "Cl120": "Si117 2.02", "Cl121": "Si117 2.02"}, "bader_charges_e": {"Si73": 3.24, "O99": -1.49, "Si117": 2.89, "Cl118": -0.72, "Cl120": -0.72, "Cl121": -0.72, "sum over the atoms from the gas": 0.01}, "gap_eV": {"r²SCAN+rVV10": 6.0, "HSE06-D3(BJ)": 7.08}, "dipole_e_Å": 0.13}, {"state": "the path's start", "is": "a minimum", "energy_eV": -0.36, "lengths_Å": {"H116–Cl118": 3.09, "Si117–O114": 3.41, "O114–H116": 0.96, "Si117–Cl118": 2.02}}, {"state": "the saddle", "is": "a saddle", "energy_eV": -0.08, "lengths_Å": {"H116–Cl118": 2.45, "Si117–O114": 2.2, "O114–H116": 0.97, "Si117–Cl118": 2.05}, "angles_deg": {"O114–H116–Cl118": 97, "Si117–Cl118–H116": 70, "H116–O114–Si117": 104, "Cl118–Si117–O114": 80}, "stiff_vibrations_per_cm": [3720], "bonded_neighbours_Å": {"O114": "H116 0.97, Ga110 1.87, Si117 2.20", "H116": "O114 0.97", "Si117": "Cl118 2.05, Cl119 2.06, Cl120 2.08, Cl121 2.08, O114 2.20", "Cl118": "Si117 2.05"}, "bader_charges_e": {"O114": -1.33, "H116": 0.66, "Si117": 2.88, "Cl118": -0.71}, "gap_eV": {"r²SCAN+rVV10": 5.56, "HSE06-D3(BJ)": 6.46}, "dipole_e_Å": -0.26}, {"state": "intermediate 1", "is": "a minimum", "energy_eV": -0.08, "lengths_Å": {"H116–Cl118": 2.39, "Si117–O114": 1.99, "O114–H116": 0.97, "Si117–Cl118": 2.08}}, {"state": "the path's end", "is": "a minimum", "energy_eV": -1.0, "lengths_Å": {"H116–Cl118": 1.31, "Si117–O114": 1.61, "O114–H116": 1.77, "Si117–Cl118": 3.86}, "stiff_vibrations_per_cm": [2497], "bonded_neighbours_Å": {"O114": "Si117 1.61, Ga110 1.84", "H116": "Cl118 1.31", "Si117": "O114 1.61, Cl120 2.02, Cl121 2.03, Cl119 2.04", "Cl118": "H116 1.31"}, "bader_charges_e": {"O114": -1.47, "H116": 0.4, "Si117": 2.99, "Cl118": -0.41}, "gap_eV": {"r²SCAN+rVV10": 6.17, "HSE06-D3(BJ)": 7.31}, "dipole_e_Å": -0.06}, {"state": "the surface after the step", "is": "a minimum", "lengths_Å": {"Si117–O114": 1.58}, "bonded_neighbours_Å": {"O114": "Si117 1.58, Ga110 1.81", "Si117": "O114 1.58, Cl120 2.01, Cl119 2.04, Cl121 2.07"}, "bader_charges_e": {"O114": -1.46, "Si117": 2.99}, "gap_eV": {"r²SCAN+rVV10": 6.25, "HSE06-D3(BJ)": 7.37}, "band_edges_from_the_vacuum_eV": {"r²SCAN+rVV10": {"highest_filled": -8.11, "lowest_empty": -1.86}, "HSE06-D3(BJ)": {"highest_filled": -9.01, "lowest_empty": -1.63}}, "dipole_e_Å": -0.06}, {"state": "the leaving gas", "is": "a molecule of HCl", "lengths_Å": {"H116–Cl118": 1.28}, "stiff_vibrations_per_cm": [2977], "bonded_neighbours_Å": {"H116": "Cl118 1.28", "Cl118": "H116 1.28"}, "bader_charges_e": {"H116": 0.3, "Cl118": -0.3}, "homo_lumo_gap_eV": {"r²SCAN+rVV10": 7.79, "HSE06-D3(BJ)": 8.31}}]}, "structures": {"about": "Positions in Å of the reacting groups and the atoms that hold them, with the vacuum along +z. The slab is periodic in its plane, so two bonded atoms may be printed a cell apart. The minima and saddles are r²SCAN+rVV10's.", "the path's start": "Ga110 2.84 11.41 14.91; O114 3.45 9.82 15.54; H116 2.81 9.32 16.05; Si117 5.90 10.00 17.91; Cl118 4.93 8.23 18.02; Cl119 4.62 11.55 18.19; Cl120 7.31 10.07 19.35; Cl121 6.84 10.18 16.12", "the saddle": "Ga110 2.88 11.55 14.95; O114 3.39 9.93 15.74; H116 2.61 9.36 15.86; Si117 4.59 9.58 17.54; Cl118 3.63 7.77 17.41; Cl119 3.59 11.23 18.25; Cl120 5.75 9.18 19.22; Cl121 6.18 9.97 16.24", "the path's end": "Ga110 2.87 11.65 14.96; O114 3.21 10.46 16.31; H116 2.67 8.80 16.01; Si117 4.37 10.47 17.43; Cl118 2.56 7.52 15.72; Cl119 4.77 12.39 18.00; Cl120 3.78 9.41 19.04; Cl121 6.08 9.67 16.67"}, "notes_on_the_results": {"doubts": ["O114–H116 and Si117–Cl118 parted between intermediate 1 and the path's end, where no saddle was located, so the saddles given are those of other parts of the step.", "Another proposed path, which might be lower, came to nothing in DFT. It reacted in another way first.", "The prepared hydroxide is metastable. "]}, "run_times": ["search for the lowest product with the learned potential PET-MAD and D3(BJ), 4 runs (121 to 125 atoms): 587 to 721 s each on 16 vCPUs (AMD EPYC).", "first guesses at the step's saddles with the learned potential PET-MAD and D3(BJ), 4 runs (121 to 125 atoms): 324 to 611 s each on 16 vCPUs (AMD EPYC, Intel Xeon).", "relaxations with a learned potential, and not DFT, 5 runs (116 to 121 atoms): 27 to 55 s each on one shared H100.", "checks of the proposed structures with the learned potential PET-MAD and D3(BJ), 5 runs (121 to 125 atoms): 51 to 551 s each on 8 vCPUs (AMD EPYC, Intel Xeon).", "r²SCAN+rVV10 relaxation in VASP, with the learned potential PET-MAD choosing the steps, 24 runs (112 to 121 atoms): 299 to 1,668 s each on 32 vCPUs (AMD EPYC, Intel Xeon).", "r²SCAN+rVV10 single point in VASP, after a rough start in RPBE, 28 runs (112 to 121 atoms): 240 to 497 s each on 32 vCPUs (AMD EPYC, Intel Xeon).", "r²SCAN+rVV10 relaxation of a molecule in VASP, with the learned potential PET-MAD choosing the steps, 4 runs (2 to 13 atoms): 92 to 440 s each on 8 vCPUs (AMD EPYC, Intel Xeon).", "r²SCAN+rVV10 single point of a molecule in VASP, after a rough start in RPBE, 4 runs (2 to 13 atoms): 86 to 241 s each on 8 vCPUs (AMD EPYC, Intel Xeon).", "search for the step's paths with the learned potential PET-MAD and D3(BJ) (121 atoms): 13,515 s on 16 vCPUs (AMD EPYC).", "searches for saddles and their ends with a learned potential, and not DFT, 3 runs (121 atoms): 18 to 626 s each on one shared H100.", "turning groups about their bonds, with no energies: 3 s on 4 vCPUs (Intel Xeon).", "r²SCAN+rVV10 search for saddles and their ends in VASP, with the learned potential PET-MAD choosing the steps (121 atoms): 16,808 s on 32 vCPUs (Intel Xeon).", "rev-vdW-DF2 single point in VASP, after a rough start in RPBE, 6 runs (116 to 121 atoms): 192 to 368 s each on 16 vCPUs (AMD EPYC, Intel Xeon).", "RPBE single point in VASP, after a rough start in RPBE, 6 runs (116 to 121 atoms): 211 to 290 s each on 16 vCPUs (AMD EPYC, Intel Xeon).", "HSE06-D3(BJ) single point in VASP, after a rough start in RPBE, 6 runs (116 to 121 atoms): 500 to 834 s each on 32 vCPUs (AMD EPYC, Intel Xeon).", "rev-vdW-DF2 single point of a molecule in VASP, after a rough start in RPBE, 2 runs (2 to 5 atoms): 45 to 49 s each on 8 vCPUs (AMD EPYC, Intel Xeon).", "RPBE single point of a molecule in VASP, after a rough start in RPBE, 2 runs (2 to 5 atoms): 20 to 23 s each on 8 vCPUs (AMD EPYC, Intel Xeon).", "HSE06-D3(BJ) single point of a molecule in VASP, after a rough start in RPBE, 2 runs (2 to 5 atoms): 28 to 42 s each on 8 vCPUs (AMD EPYC).", "r²SCAN+rVV10 force constants by finite differences in VASP, 5 runs (116 to 121 atoms): 2,701 to 5,829 s each on 32 vCPUs (AMD EPYC, Intel Xeon).", "r²SCAN+rVV10 force constants by finite differences in VASP, 2 runs (2 to 5 atoms): 298 to 1,068 s each on 8 vCPUs (AMD EPYC, Intel Xeon)."]}